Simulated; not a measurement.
{"formula": "CoRuSe2", "space_group": "P-4m2", "property": "magnetic ground state among collinear orders", "method": {"name": "r²SCAN+rVV10", "program": "dft", "known_error": "On metals of V to Ni other than oxides and halides in our tests, it told rightly whether a magnet has a net moment or is an antiferromagnet in 82 of 96, made strong magnets' net moments 14% too large on average, and gave moments to 13 of 22 that have no magnetic order. Its competing phases and elements may have used any of our builds. Put on one zero, their energies agreed within 0.13 meV per atom in nine of ten, but about one magnetic run in fifty ended in another state."}, "notes": ["r²SCAN puts the magnetic metals Cr, Fe and Co too low in energy beside many of their compounds, so this crystal's energy above the hull may be too high."], "values": {"magnetic_order": "none", "kind_of_order_is_decided_in_this_method": true, "net_moment_μB_per_formula_unit": 0.0}, "structure": {"cell": {"a": 3.769, "c": 5.356}, "sites": [["Co", "1a", 0, 0, 0], ["Ru", "1b", 0.5, 0.5, 0], ["Se", "2g", 0, 0.5, 0.2638]], "relaxed_in": "r²SCAN+rVV10", "starting_structure": "a calculated one from the Alexandria database"}, "ground_state": {"method": "r²SCAN+rVV10", "program": "dft", "energy_above_hull_meV_per_atom": 218}, "notes_on_the_results": {"notes": ["No lower state came from starting with parallel or opposed spins."]}}